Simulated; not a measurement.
{"formula": "NbO(PO4)", "space_group": "Pna2_1", "property": "Pockels effect", "method": {"name": "r²SCAN perturbation theory for χ⁽²⁾, the Raman tensors, the Born charges and the vibrations at Γ, in a clamped cell at 0 K and at low optical frequency", "program": "The DFT code, with our own scripts for combining those by Veithen, Gonze and Ghosez's formula", "known_error": "In our tests on ten bulk crystals with gaps over 1.5 eV in r²SCAN, a main entry was typically 16% from the measured one and 0.6 to 1.3 times it, but three or four times off against films of AlN and GaN, and other entries were rougher."}, "notes": ["r is in Voigt's notation, with x, y and z along a, b and c. Symmetry gives the entries that aren't listed, and all change sign in the inverted crystal.", "Each largest value is over all polarisations of the light and directions of the field. The field's sense, which isn't given, is the one that makes r positive, and its parts' signs follow that.", "A field E changes the refractive index n by −n³rE/2.", "The remaining notes are on the crystal's structure and ground state.", "The gap in r²SCAN is typically 20 to 30% too narrow, by our tests."], "structure": {"cell": {"a": 11.329, "b": 6.703, "c": 5.35}, "sites": [["Nb", "4a", 0.0624, 0.1676, 0], ["P", "4a", 0.154, 0.4716, 0.4895], ["O", "4a", 0.005, 0.017, 0.2723], ["O", "4a", 0.082, 0.6652, 0.5008], ["O", "4a", 0.1221, 0.3363, 0.7078], ["O", "4a", 0.1329, 0.3696, 0.2394], ["O", "4a", 0.2147, 0.0272, 0.0063]], "relaxed_in": "r²SCAN", "starting_structure": "a calculated one from the Materials Project"}, "values": {"largest_r_pm_per_V": 2.85, "largest_n3r_pm_per_V": 21.1, "largest_n3r_over_the_permittivity_along_the_field_pm_per_V": 0.44, "of_the_largest_r": {"light_polarised": "along b", "field": "along c", "electrons_part_pm_per_V": 0.16, "ions_part_pm_per_V": 2.69, "clamped_permittivity_along_the_field": 53.5, "vibrations_that_give_most": [{"frequency_cm-1": 150, "part_pm_per_V": 3.75, "kinetic_energy": "55% on O and 43% on Nb"}, {"frequency_cm-1": 79, "part_pm_per_V": -1.33, "kinetic_energy": "91% on O"}]}, "of_the_largest_n3r_over_the_permittivity": {"light_polarised": "along b", "field": "at θ = 53° from z and φ = 0° from x", "refractive_index": 1.948, "r_pm_per_V": 1.72, "electrons_part_pm_per_V": 0.1, "ions_part_pm_per_V": 1.63, "clamped_permittivity_along_the_field": 28.6, "vibrations_that_give_most": [{"frequency_cm-1": 150, "part_pm_per_V": 2.26, "kinetic_energy": "55% on O and 43% on Nb"}, {"frequency_cm-1": 79, "part_pm_per_V": -0.8, "kinetic_energy": "91% on O"}]}, "r_pm_per_V": {"r23": 2.85, "r33": -0.62, "r42": 0.42, "r51": 0.21, "r13": 0.15}, "electrons_parts_pm_per_V": {"r23": 0.16, "r33": 0.0, "r42": 0.15, "r51": 0.11, "r13": 0.12}, "ions_parts_pm_per_V": {"r23": 2.69, "r33": -0.61, "r42": 0.28, "r51": 0.1, "r13": 0.03}, "refractive_indices_for_light_polarised": {"along a": 1.914, "along b": 1.948, "along c": 2.023}}, "ground_state": {"method": "r²SCAN", "program": "dft", "energy_above_hull_meV_per_atom": 0, "magnetic_order": "none"}, "notes_on_the_results": {"notes": ["The electrons' response keeps r²SCAN's own gap, which is about 2.9 eV on its k-mesh, though a mesh can miss the band edges. The cell is clamped, as above its acoustic resonances, so the part that a piezoelectric strain adds is left out.", "An assumed error of 0.06 eV/Å² in the force constants could change the largest r by about 0.33 pm/V.", "The product n³r is largest for about the same light and field as r.", "An assumed error of 0.06 eV/Å² in the force constants could change the r in the largest n³r over the permittivity by about 0.20 pm/V."]}, "run_times": {"this_property": ["r²SCAN DFPT Raman tensors and χ⁽²⁾ with their ground state (28 atoms, 40 k-points, 105-point k-mesh for the density and further k-points of its own for the field's response): 4.8 min on 16 vCPUs (Intel Xeon).", "r²SCAN DFPT Γ-point phonons, permittivity and Born charges with their ground state (28 atoms, 40 k-points, further k-points of its own for the field's response): 1.8 min on 16 vCPUs (AMD EPYC).", "Together these used 1.8 vCPU-hours."]}}